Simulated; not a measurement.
{"formula": "C12H15NO4S", "space_group": "P-1", "property": "relaxed structure and formation energy", "method": {"name": "r²SCAN+rVV10", "program": "dft", "known_error": "On molecular and organic crystals with hydrogen in our tests, none with a Hubbard U, it put 14 formation energies 0.1 eV per atom below their measured enthalpies, and made volumes 5% too small, on average. Its competing phases and elements may have used any of our builds. Put on one zero, their energies agreed within 0.13 meV per atom in nine of ten, but about one magnetic run in fifty ended in another state."}, "notes": ["The hull is built from a list of measured and predicted phases of these elements, in the same method. Most of those were relaxed by a learned potential and then loosely by DFT, which in a few left the potential's cell as it was.", "The formation energy leaves out zero-point energy, which matters with so much hydrogen, and in our tests those of compounds rich in N–H bonds lay 0.06 to 0.19 eV per atom below their measured enthalpies.", "The cohesive energy is relative to free atoms, and not to free molecules.", "An organic compound can lie far above the hull and still keep, since its bonds change only over high barriers.", "The groups are judged by their atoms' distances, and leave out bonds to metals.", "A label such as C1 counts that element's sites, in the structure's order.", "The formation energy is relative to graphite, H₂ molecules, O₂ molecules, N₂ molecules and orthorhombic S₈.", "Our list of phases has no other structure of this formula, so none was compared.", "In a crystal of molecules, the gap in r²SCAN+rVV10 was typically 35 to 45% narrower than by G₀W₀ in our tests."], "values": {"formation_energy_eV_per_atom": -0.266, "energy_above_hull_meV_per_atom": 215, "cohesive_energy_eV_per_atom": 4.72, "band_gap_eV": 3.38, "gap_is_direct": false, "least_direct_gap_eV": 3.48, "density_g_per_cm3": 1.4, "volume_Å3_per_atom": 9.65, "magnetic_order": "none", "covalent_groups_of_non_metals_per_formula_unit": {"C12H15NO4S": 1}, "dimensions_of_bonding": 0, "is_polar": false, "nearest_neighbours_Å": {"H–N": 1.02, "C–H": 1.08, "C–O": 1.21, "C–C": 1.34, "O–S": 1.44}, "neighbours": {"C1": "2 H at 1.08 Å (119° apart) and 1 C at 1.34 Å", "C2 and C6": "3 H at 1.09 to 1.10 Å and 1 C at 1.50 Å", "C3": "2 C at 1.34 and 1.49 Å and 1 N at 1.40 Å", "C4": "2 H at 1.09 Å (109° apart), 1 O at 1.46 Å and 1 C at 1.50 Å (O–C–C 107°)", "C5": "2 O at 1.21 and 1.33 Å (124° apart) and 1 C at 1.49 Å", "C7, C8, C11 and C12": "1 H at 1.08 to 1.09 Å and 2 C at 1.38 to 1.40 Å (C–C–C 119 to 121°)", "C9": "2 C at 1.39 Å (121° apart) and 1 S at 1.75 Å", "C10": "3 C (2 at 1.40 and 1 at 1.50 Å)", "H1, H2, H3, H4, H5, H6, H7, H8, H9, H10, H11, H13, H14 and H15": "1 C at 1.08 to 1.10 Å", "H12": "1 N at 1.02 Å, facing 1 O at 1.96 Å (N–H···O 159°)", "O1 and O4": "1 S at 1.44 Å", "O2": "2 C at 1.33 and 1.46 Å (115° apart)", "O3": "1 C at 1.21 Å", "N": "1 H at 1.02 Å, 1 C at 1.40 Å and 1 S at 1.65 Å (C–N–S 125°)", "S": "2 O at 1.44 Å (119° apart), 1 N at 1.65 Å and 1 C at 1.75 Å"}, "lowest_mixture_of_other_formulas": [{"formula": "H2O", "space_group": "R-3", "share_of_atoms": 0.364, "formation_energy_eV_per_atom": -1.067, "structure_is_from": "the Materials Project"}, {"formula": "C", "share_of_atoms": 0.341}, {"formula": "(NH4)2S", "space_group": "Fm-3m", "share_of_atoms": 0.125, "formation_energy_eV_per_atom": -0.377, "structure_is_from": "OQMD"}, {"formula": "CH4", "space_group": "I-43m", "share_of_atoms": 0.114, "formation_energy_eV_per_atom": -0.258, "structure_is_from": "the Materials Project"}, {"formula": "(NH4)2S5", "space_group": "P2_1/c", "share_of_atoms": 0.057, "formation_energy_eV_per_atom": -0.3, "structure_is_from": "the Materials Project"}], "energy_above_that_mixture_meV_per_atom": 215}, "structure": {"cell": {"a": 8.035, "b": 9.365, "c": 9.392, "alpha": 99.81, "beta": 102.76, "gamma": 107.18}, "sites": [["C", "2i", 0.0184, 0.17, 0.0943], ["C", "2i", 0.025, 0.416, 0.6793], ["C", "2i", 0.154, 0.3056, 0.1555], ["C", "2i", 0.1656, 0.4787, 0.8306], ["C", "2i", 0.215, 0.4153, 0.0639], ["C", "2i", 0.3045, 0.1273, 0.7975], ["C", "2i", 0.3201, 0.9878, 0.318], ["C", "2i", 0.3256, 0.8695, 0.6895], ["C", "2i", 0.4027, 0.1475, 0.3655], ["C", "2i", 0.406, 0.0307, 0.7392], ["C", "2i", 0.4167, 0.8998, 0.266], ["C", "2i", 0.4201, 0.78, 0.6377], ["H", "2i", 0.0237, 0.9103, 0.8399], ["H", "2i", 0.022, 0.3032, 0.6227], ["H", "2i", 0.0512, 0.8601, 0.0246], ["H", "2i", 0.0589, 0.4947, 0.6084], ["H", "2i", 0.1102, 0.5929, 0.3105], ["H", "2i", 0.1762, 0.5945, 0.887], ["H", "2i", 0.165, 0.089, 0.7247], ["H", "2i", 0.1834, 0.9339, 0.324], ["H", "2i", 0.1865, 0.8145, 0.6895], ["H", "2i", 0.3002, 0.4808, 0.824], ["H", "2i", 0.2983, 0.117, 0.9108], ["H", "2i", 0.3674, 0.4638, 0.3279], ["H", "2i", 0.3549, 0.7751, 0.2293], ["H", "2i", 0.3719, 0.2485, 0.8043], ["H", "2i", 0.3578, 0.6551, 0.5993], ["O", "2i", 0.1067, 0.1612, 0.424], ["O", "2i", 0.1073, 0.3754, 0.9237], ["O", "2i", 0.3507, 0.53, 0.1158], ["O", "2i", 0.3963, 0.3745, 0.5675], ["N", "2i", 0.2572, 0.3656, 0.3068], ["S", "2i", 0.283, 0.2616, 0.4292]], "relaxed_in": "r²SCAN+rVV10", "before_relaxation": {"source": "a measured one from the Crystallography Open Database", "space_group": "P-1", "cell": {"a": 8.195, "b": 9.437, "c": 9.663, "alpha": 98.89, "beta": 105.93, "gamma": 106.06}, "sites": [["C", "2i", 0.0201, 0.1794, 0.0883], ["C", "2i", 0.032, 0.4055, 0.6733], ["C", "2i", 0.1544, 0.3109, 0.1498], ["C", "2i", 0.1709, 0.4706, 0.8248], ["C", "2i", 0.2175, 0.4169, 0.0611], ["C", "2i", 0.3136, 0.1203, 0.7957], ["C", "2i", 0.3225, 0.9943, 0.3159], ["C", "2i", 0.3361, 0.8667, 0.6922], ["C", "2i", 0.4013, 0.1516, 0.3602], ["C", "2i", 0.4133, 0.0251, 0.7394], ["C", "2i", 0.4161, 0.9073, 0.2665], ["C", "2i", 0.4271, 0.7779, 0.643], ["H", "2i", 0.013, 0.883, 0.851], ["H", "2i", 0.023, 0.301, 0.63], ["H", "2i", 0.042, 0.852, 0.022], ["H", "2i", 0.061, 0.466, 0.607], ["H", "2i", 0.084, 0.592, 0.327], ["H", "2i", 0.177, 0.572, 0.868], ["H", "2i", 0.185, 0.089, 0.734], ["H", "2i", 0.212, 0.951, 0.322], ["H", "2i", 0.22, 0.819, 0.694], ["H", "2i", 0.289, 0.468, 0.823], ["H", "2i", 0.321, 0.112, 0.898], ["H", "2i", 0.342, 0.443, 0.319], ["H", "2i", 0.362, 0.798, 0.232], ["H", "2i", 0.364, 0.221, 0.795], ["H", "2i", 0.376, 0.669, 0.606], ["O", "2i", 0.1117, 0.1671, 0.4111], ["O", "2i", 0.1132, 0.374, 0.9188], ["O", "2i", 0.3487, 0.53, 0.1148], ["O", "2i", 0.3996, 0.3722, 0.5594], ["N", "2i", 0.2557, 0.3701, 0.3026], ["S", "2i", 0.2849, 0.2651, 0.4209]]}}, "measured": ["Measured at 120 K: a = 8.195 Å, b = 9.437 Å, c = 9.663 Å, α = 98.89°, β = 105.93° and γ = 106.06° (Juhl et al., Journal of the Chemical Society, Perkin Transactions 1, 1999; COD 7213092). The relaxed volume is 4.7% smaller. In the measured cell, the relaxed fractional coordinates put every atom but H within 0.16 Å of its measured place, and every H within 0.30 Å. A measured place of H is often rough, above all where it was found with X-rays, which hardly see H and put it too near the atom that it is bonded to."], "notes_on_the_results": {"notes": ["DFT reaches this structure both by itself and after a learned potential has taken the relaxation's first steps. No distortion of lower symmetry was looked for, except any that an order of spins or orbitals brings, so the crystal may be unstable against one.", "The strongest bonds, judged by their lengths, form separate C₁₂H₁₅O₄NS groups, and the shortest contact between those is H–O at 1.96 Å. Between atoms other than H it is O–N at 2.94 Å.", "No moments survive from a start with parallel spins.", "The band gap is indirect, from the zone-boundary point k = (0, 0, 0.5) to the zone-boundary point k = (0, 0.5, 0). The least direct gap lies at the zone-boundary point k = (0, 0.5, −0.5). Here k is in the reciprocal axes of the conventional cell."]}, "run_times": {"relaxation_and_ground_state": ["The learned potential PET-MAD, first guess at the structure, which DFT may not use (66 atoms): 44 s on 4 vCPUs (AMD EPYC).", "r²SCAN+rVV10 single point, 2 runs (66 atoms, 18 k-points, spin-polarised): 12 to 17 s each on 16 vCPUs (AMD EPYC).", "r²SCAN+rVV10 relaxation, 4 runs (66 atoms): from 17 s (72 k-points, 2 steps) to 61 s (18 k-points, 17 steps) on 16 vCPUs (AMD EPYC), summing to 2.5 min.", "r²SCAN+rVV10 single point with band energies, 2 runs (66 atoms, 18 k-points): 13 s (bands at 21 k-points) and 25 s (bands at 70 k-points) on 16 vCPUs (AMD EPYC).", "Together these used 61 vCPU-minutes."]}}